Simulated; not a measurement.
{"property": "capture of carriers at a defect's level", "host": "4H-SiC", "formula": "SiC", "space_group": "P6_3mc", "defect": "Au on a site of Si", "symbol": "Au_Si", "level": "(-2/-3)", "lies_on": "the hexagonal site of Si", "series": ["Capture at the levels of Au_Si in 4H-SiC", "Capture at the (-2/-3) level of Au_Si in 4H-SiC, alone and with a neighbouring defect", "Capture at the (-2/-3) level of defects on a site of Si in 4H-SiC", "Capture at the (-2/-3) level of Au on a group-IV site, in several hosts"], "method": "Every value is calculated by DFT, and not measured, in our plane-wave PAW DFT code. Each is under its method's name: the screened hybrid HSE06; DD-r²SCAN, which is r²SCAN with a share of 1/ε∞ = 0.151 of unscreened exact exchange; the middle-range hybrid HISS; or plain r²SCAN, whose gap is too narrow. The cell has 160 sites, on r²SCAN's lattice, with a shifted 2×2×2 k-mesh and smooth cutoffs centred on 390 eV (HSE06 and HISS) and 420 eV (DD-r²SCAN and r²SCAN). Each charge's start came from a search of many sites, shapes and spins in r²SCAN and HSE06. HSE06 relaxed those starts. To find two states that a downhill path joins, one charge's structure is then given the other charge and relaxed. Each method relaxed both states at those spins, and followed each along the line through the minima, with closed shells kept unpolarised. Lower electronic states were searched for at both minima's structures, and not at the other points. The points take a looser SCF tolerance than the default, which moved a test's energy by under 0.2 meV. Where the carrier leaves its orbital on the defect, the difference of the two curves is extended as a straight line. Levels have Kumagai and Oba's correction (Phys. Rev. B 89, 195205), and count from that method's own band edges. The ions beyond the cell are added, as a second vibration that a point charge displaces, to the relaxation energies, Huang–Rhys factors, light, barriers and cross-sections. Cross-sections follow Alkauskas, Yan and Van de Walle (Phys. Rev. B 90, 075202), on each method's anharmonic curves. All take HSE06's electron–phonon coupling with the bands within 26 meV of the edge, uncorrected for the cell's charge, and a point charge's Sommerfeld factor at HSE06's harmonic mean mass. That analysis is by our own code. There is no spin–orbit coupling, dispersion term, vibrational entropy or narrowing of the gap by vibrations.", "lab_check": {"result": "This kind missed most of the marks that were set before it was compared with measurements. Only its levels passed. The figures are HSE06's, mostly for Si, Ge and GaN, and no gate oxide or silicon nitride was checked.", "levels": "Passed in HSE06 and DD-r²SCAN, and missed in the other two. 55 of 57 were found, and missed by 0.13 eV on average (10% of the gap), and by up to 0.67. DD-r²SCAN's missed by 0.13, HISS's by 0.18 and r²SCAN's by 0.28. Differences within a host missed by 0.14 eV, which is 90% of their mean size, though those over 0.2 eV had the right sign in 93% of pairs. The only three in oxides (Ga₂O₃ and ZnO) were all about 0.4 eV too shallow (34 to 71% of their depth). HSE06's gaps of GaN and AlN are 8% too narrow, and the other hybrids' 5 to 16% too wide. Oxides' gaps may be further off.", "relaxation_energies": "Missed. 20 were too large by 0.17 eV on average (53% of the measured mean), as an offset and not a factor, and the other hybrids' were larger still. In GaN about 0.07 eV of that comes from how the measured ones are defined. Changes within a host were good to 28%, and those over 0.1 eV had the right sign in 96% of pairs. Ten phonon energies were 37% too low, largely as they leave out the ions beyond the cell.", "light": "Missed. All 16 energies were too low, by 0.45 eV on average (17%; DD-r²SCAN's missed by 12% and HISS's by 11%) and by up to 1.3 in ZnO, though changes over 0.2 eV within a host all had the right sign. Ten widths in GaN were within 11% on average, but their order was unreliable.", "cross_sections": "Missed badly. 30 of 44 got a value. The 16 that release under three times their relaxation energy were off by a median factor of 10, and by up to 10⁵. The other 14 were off by a median factor of about 6,000, and by up to 10¹⁰ or more, nearly all too low, as were all 7 at attractive centres.", "barriers": "Missed. The cross-sections' own had a value for only 11, which missed by 0.02 eV on average, or as much as their size. Of the 16 classical barriers on the curves, 8 were under 0.1 eV, and the rest were 0.12 to 2.3 eV. So a high barrier or a small cross-section here doesn't show that the real capture is slow."}, "known_error": "A random sample, of 69 levels of 25 defects, was repeated in HSE06 in a cell about twice as large, at one k-point. In gaps over 2 eV the levels moved by 0.3% of the gap on average, the relaxation energies by 1.5% of their mean and the barriers by 5% of theirs. In narrower gaps those were 1.3%, 7% and 27%, the last mostly in a few cases. Cross-sections typically moved under twofold, but at worst by over 10⁵ (in Ge). By the later, fuller set of those repeats, about one in nine distances between the minima, and one in seven Huang–Rhys factors, moved by 10% or more. Searching 26 crossings in all coordinates changed their barriers by about 20% of their mean, and lowered 5 by over 0.1 eV. In a small cell, VASP's HSE06 repeated 172 sums of the two relaxation energies to 0.3% of their mean in the wider gaps, and to 0.5% in the narrower. In one more it ended in another electronic state, and was 55% higher. A barrier that rests on an extended curve is rough. Searching 47 defects again, with three times the random moves, found a state that was over 0.1 eV lower at 5 of their 154 stable charges (3%), all in oxides.", "definitions": "Q is the mass-weighted distance along the straight line from the higher charge's minimum (x = 0) to the lower's (x = 1). A charge's relaxation energy is its energy at the other's structure above its own minimum. Its phonon energy is from the cell's curvature along Q about that minimum, and its Huang–Rhys factor counts the phonons in its relaxation. A barrier on the curves is the least classical energy at which the two states meet, with the carrier at its band's edge. Tunnelling or a crossing off the line can make a real activation energy far lower, and a repulsive centre's field adds to it. Marcus's is (released − λ)²/4λ, for the mean relaxation energy λ, where the two are within twofold. A capture is inverted if it releases more than the final charge's relaxation energy. Light's energies are vertical ones, between the level and that band's edge. They're given where they lie in the gap and both charges keep the carrier on the defect, and don't show that it glows. A width is at half height, for a Gaussian. It takes one vibration along the line for all those in the cell, and so is narrower than they would give wherever soft and stiff ones both take part. A cross-section is for direct capture by many phonons alone, into one final structure, and is the coefficient over √(3kT/m), with the density-of-states mass. It leaves out capture through excited or hydrogen-like states, other vibrations, Auger capture and light, so a real one can be far larger. The carrier is taken to be in its band, though many oxides trap holes by themselves. A host's atom between the sites, with an empty site beside it, has sometimes just swung aside by about 1 Å, with its bonds whole. A small v is a vacancy.", "band_gap_eV": {"HSE06": 3.14, "DD-r²SCAN": 3.5, "HISS": 3.68, "r²SCAN": 2.61}, "level_above_valence_band_eV": {"HSE06": 2.67, "DD-r²SCAN": 2.84, "HISS": 2.99, "r²SCAN": 2.35}, "distance_between_the_minima_u½Å": {"HSE06": 0.59, "DD-r²SCAN": 0.58, "HISS": 0.79, "r²SCAN": 0.64}, "longest_move_of_an_atom_Å": {"HSE06": 0.05, "DD-r²SCAN": 0.05, "HISS": 0.05, "r²SCAN": 0.04}, "part_of_each_relaxation_energy_from_ions_beyond_the_cell_eV": 0.09, "states": [{"charge": -2, "net_spin_μB": 1, "structure_in_HSE06": "One Au lies on a 4-fold site of Si, with 4 C at 2.14 to 2.17 Å.", "relaxation_energy_eV": {"HSE06": 0.25, "DD-r²SCAN": 0.26, "HISS": 0.28, "r²SCAN": 0.23}, "phonon_energy_meV": {"HSE06": 62, "DD-r²SCAN": 64, "HISS": 50, "r²SCAN": 54}, "Huang_Rhys_factor": {"HSE06": 3.4, "DD-r²SCAN": 3.4, "HISS": 4.6, "r²SCAN": 3.4}}, {"charge": -3, "net_spin_μB": 0, "structure_in_HSE06": "One Au lies on a 4-fold site of Si, with 4 C at 2.16 to 2.18 Å.", "relaxation_energy_eV": {"HSE06": 0.26, "DD-r²SCAN": 0.26, "HISS": 0.28, "r²SCAN": 0.24}, "phonon_energy_meV": {"HSE06": 64, "DD-r²SCAN": 66, "HISS": 52, "r²SCAN": 56}, "Huang_Rhys_factor": {"HSE06": 3.4, "DD-r²SCAN": 3.4, "HISS": 4.5, "r²SCAN": 3.4}}], "electron_capture": {"reaction": "Au_Si(-2) + e⁻ → Au_Si(-3)", "centre": "repulsive", "energy_released_eV": {"HSE06": 0.48, "DD-r²SCAN": 0.66, "HISS": 0.69, "r²SCAN": 0.26}, "barrier_on_the_curves_eV": {"HSE06": 0.05, "r²SCAN": 0.0}, "Marcus's_barrier_eV": {"HSE06": 0.05, "DD-r²SCAN": 0.15, "HISS": 0.15, "r²SCAN": 0.0}, "emitted_light_eV": {"HSE06": 0.22, "DD-r²SCAN": 0.4, "HISS": 0.41}, "absorbed_light_that_frees_the_carrier_eV": {"HSE06": 0.73, "DD-r²SCAN": 0.92, "HISS": 0.98, "r²SCAN": 0.49}, "direct_multiphonon_cross_section_at_300_K_cm²": {"HSE06": 2.4e-19, "DD-r²SCAN": 6.1e-20, "HISS": 8.5e-20, "r²SCAN": 5.2e-19}, "its_range_among_the_hybrids_in_decades": 0.6, "in_HSE06": {"coupling_eV_per_u½Å": 0.04, "coupling_taken_at": "Au_Si(-3)", "Sommerfeld_factor_at_300_K": 0.00034, "coefficient_at_300_K_cm³_per_s": 4.7e-12, "cross_section_cm²": {"150 K": 2e-20, "450 K": 8e-19}, "its_activation_energy_near_300_K_eV": 0.08}}, "hole_capture": {"reaction": "Au_Si(-3) + h⁺ → Au_Si(-2)", "centre": "attractive", "energy_released_eV": {"HSE06": 2.67, "DD-r²SCAN": 2.84, "HISS": 2.99, "r²SCAN": 2.35}, "barrier_rests_on_an_extended_curve_in": "HSE06, DD-r²SCAN, HISS and r²SCAN", "barrier_on_the_curves_eV": {"HSE06": "over 2.5", "DD-r²SCAN": "over 2.5", "HISS": "over 2.5", "r²SCAN": "over 2.5"}, "Marcus's_barrier_eV": {"HSE06": "over 2.5", "DD-r²SCAN": "over 2.5", "HISS": "over 2.5", "r²SCAN": "over 2.5"}, "emitted_light_eV": {"HSE06": 2.41, "DD-r²SCAN": 2.58, "HISS": 2.71, "r²SCAN": 2.11}, "its_width_at_0_K_eV": {"HSE06": 0.34, "DD-r²SCAN": 0.34, "HISS": 0.34, "r²SCAN": 0.32}, "absorbed_light_that_frees_the_carrier_eV": {"HSE06": 2.92, "DD-r²SCAN": 3.1, "HISS": 3.27, "r²SCAN": 2.59}, "doubts_on_the_cross_section": "In HSE06 the capture releases over three times its relaxation energy, where one vibration gives far too little, and other routes usually take over. An attractive centre often captures much faster through its hydrogen-like states.", "direct_multiphonon_cross_section_at_300_K_cm²": {"HSE06": "under 1e-24", "DD-r²SCAN": "under 1e-24", "HISS": "under 1e-24", "r²SCAN": "under 1e-24"}, "in_HSE06": {"coupling_eV_per_u½Å": 0.033, "coupling_taken_at": "Au_Si(-2)", "Sommerfeld_factor_at_300_K": 40.0}}, "agreement_between_methods": {"the_level_lies": {"in the gap's upper half": "HSE06, DD-r²SCAN, HISS and r²SCAN"}, "the_lower_barrier_on_the_curves_is": {"the electron's": "HSE06, DD-r²SCAN, HISS and r²SCAN"}, "the_electron's_capture_is": {"inverted": "HSE06, DD-r²SCAN, HISS and r²SCAN"}, "the_hole's_capture_is": {"inverted": "HSE06, DD-r²SCAN, HISS and r²SCAN"}, "range_of_λ_among_the_hybrids_as_percent_of_its_mean": 11}, "atoms_in_HSE06": {"orbital_that_takes_the_carrier": "By Löwdin's projections at x = 0.5 and one k-point, which can make like atoms differ, it has 23% on Au1 (mostly d), 23% on C2 (mostly p) and 22% on C1 (mostly p), and 4% on the half of the atoms that is furthest from the defect.", "bonds_and_near_distances_that_change_most_Å_from_-2_to_-3": ["Si2–C2 1.840 → 1.790", "Si1–C1 1.839 → 1.790", "C1–Au1 2.136 → 2.160", "C2–Au1 2.137 → 2.160", "Si3–C2 1.817 → 1.794", "Si5–C2 1.811 → 1.790"], "columns": "atom | place at x = 0, in Å from the defect's middle | move to x = 1, in Å | moments at x = 0 and 1, in μB | Bader charges likewise", "nearest_atoms": ["Au1 | 0.00 0.00 0.00 | 0.01 0.01 -0.01 | 0.28 0.00 | 0.07 -0.05", "C1 | 0.06 2.01 -0.73 | -0.03 0.04 0.01 | 0.16 0.00 | -2.44 -2.63", "C2 | 1.77 -0.95 -0.72 | 0.02 -0.05 0.00 | 0.17 0.00 | -2.43 -2.63", "C3 | -1.75 -1.01 -0.72 | 0.00 0.00 0.00 | 0.01 0.00 | -2.60 -2.63", "C4 | 0.02 0.01 2.17 | 0.00 0.00 0.00 | 0.01 0.00 | -2.60 -2.62", "Si1 | -1.50 2.67 0.00 | 0.01 0.00 -0.01 | 0.04 0.00 | 2.85 2.87", "Si2 | 1.57 -2.63 0.00 | 0.01 0.01 -0.01 | 0.04 0.00 | 2.85 2.87", "Si3 | 1.57 -0.88 -2.53 | 0.00 -0.01 0.03 | 0.01 0.00 | 2.88 2.88", "Si4 | 0.03 1.80 -2.53 | -0.01 0.00 0.03 | 0.01 0.00 | 2.88 2.88", "Si5 | 3.12 0.01 0.00 | -0.02 -0.02 -0.01 | 0.01 0.00 | 2.87 2.87"]}, "curves_in_HSE06": {"columns": "x | Q in u½Å | the cell's energy in eV above its own minimum, of Au_Si(-2) | of Au_Si(-3). Brackets mark a point that the curve leaves out, as one charge's electrons are changing their state there or before it, and a dash one that wasn't obtained.", "points": ["-4.17 | -2.47 | 2.589 | 3.985", "-3.02 | -1.79 | 1.391 | 2.501", "-1.95 | -1.16 | 0.592 | 1.388", "-0.93 | -0.55 | 0.136 | 0.609", "0.00 | 0.00 | 0.000 | 0.168", "0.25 | 0.15 | 0.010 | 0.095", "0.50 | 0.30 | 0.041 | 0.043", "0.75 | 0.44 | 0.093 | 0.011", "1.00 | 0.59 | 0.165 | 0.000", "1.90 | 1.13 | (0.512) | 0.145", "2.83 | 1.68 | – | 0.610", "3.75 | 2.22 | – | 1.411", "4.69 | 2.78 | – | 2.612"]}, "host_crystal": {"primitive_cell_Å": ["3.0779 0.0000 0.0000", "-1.5390 2.6655 0.0000", "0.0000 0.0000 10.0772"], "supercell_matrix": [[0, 4, 0], [2, -1, -1], [-5, -2, 0]], "nearest_image_Å": 12.3, "means_over_directions_in_r²SCAN": {"optical_permittivity": 6.64, "static_permittivity": 10.0, "mean_longitudinal_optical_phonon_meV": 121}, "masses_of_one_band_and_valley_in_HSE06": {"electron": {"density_of_states": 0.35, "harmonic_mean": 0.34}, "hole": {"density_of_states": 1.6, "harmonic_mean": 0.68}}}, "run_times": ["HSE06 relaxation and search for lower electronic states in our DFT code, 3 runs (160 atoms): 18 to 32 s each on one H200.", "HSE06 in our DFT code: both charges' relaxations, the points of both curves, and the searches for lower electronic states (160 atoms): 173 s on one H200.", "HSE06 relaxation of the perfect supercell, and band edges in the primitive cell, in our DFT code (160 atoms): 12 s on one H200.", "HSE06 electron–phonon couplings with the band edges in our DFT code (160 atoms): 111 s on one H100.", "DD-r²SCAN in our DFT code: both charges' relaxations, the points of both curves, and the searches for lower electronic states (160 atoms): 241 s on one H200.", "DD-r²SCAN relaxation of the perfect supercell, and band edges in the primitive cell, in our DFT code (160 atoms): 17 s on one H200.", "HISS in our DFT code: both charges' relaxations, the points of both curves, and the searches for lower electronic states (160 atoms): 352 s on one H100.", "HISS relaxation of the perfect supercell, and band edges in the primitive cell, in our DFT code (160 atoms): 33 s on one H200.", "r²SCAN in our DFT code: both charges' relaxations, the points of both curves, and the searches for lower electronic states (160 atoms): 694 s on 32 vCPUs (AMD EPYC).", "r²SCAN relaxation of the perfect supercell, and band edges in the primitive cell, in our DFT code (160 atoms): 19 s on 32 vCPUs (AMD EPYC)."]}